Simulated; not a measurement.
{"film": "amorphous In–Ga oxide (In:Ga = 1:1)", "defect": "one added H", "method": "Plane-wave PAW DFT in VASP 6.6.1, with the potentials In_d, Ga_d_GW, Zn, O and H, at 450 eV, in a periodic amorphous cell of about 72 metal atoms, made self-consistent at the one k-point (¼, ¼, ¼). Each run begins with a rough one in PBEsol, which in a charged cell gives a BRMIX warning, as it starts from neutral atoms. Every run is a single point at a structure that r²SCAN relaxed in our DFT code, in a cell that a learned potential had quenched. A defect's structure is a minimum from a search about one site. It needn't be the lowest there, nor its charge the stable one. The cell has one defect for about 100 O, and a uniform background cancels any charge. Its O are matched to the perfect film's by the least movement, which also names any vacant site, and a distance from the defect is from the nearest of that site and its H. r²SCAN and LAK are meta-GGAs, and HSE06 is a screened hybrid. A quadrupole coupling, as NMR sees it, is C_Q = eQV_zz/h, where V_zz is the largest principal value in size of the electric field gradient at the nucleus, with the atoms at rest and no spin. η is that tensor's asymmetry, from 0 to 1, and near 1 the sign of C_Q means little. Q is 2.85783 for ²H, −25.58 for ¹⁷O, 772 for ¹¹⁵In, 107 for ⁷¹Ga and 122 for ⁶⁷Zn, in mb (Pyykkö, Mol. Phys. 116, 1328, 2018), the last good to 8%. The cores are frozen, so their polarisation is left out. The atoms described are any H, any hydroxyl's O, the nearest metal to any H on metal and, where electrons are trapped, the nearby metal or pair of metals whose spheres gain most s electrons in r²SCAN. Beside an H, those must also match the metals that hold the electrons in our DFT code. If that leaves no O or no metal, the most changed one is added, which is that within 4 Å whose 1s level the defect moves most, up or down. In, Ga and Zn count as bonded to O within 2.65, 2.35 and 2.5 Å, and to H within 2.45, 2.2 and 2.25, and H to O within 1.3.", "film's_making": "The film is modelled by 8 cubic, periodic and stoichiometric cells of 180 atoms, with no surface and no hydrogen of their own. A learned potential cooled each from a melt, at 10 K/ps from 1,900 to 700 K, at no pressure. r²SCAN relaxed the cells to zero pressure, though a cube keeps a shear stress of about 1 GPa, and aged them: it put a vacancy (neutral, and +2) or a proton at each O, or a hydride beside each metal atom, relaxed, undid that and relaxed again, and kept any form that was over 0.04 eV lower with no O–O or metal–metal bond. A wider search can still find lower ones. A sputtered or ALD film isn't made so, and its structure may differ.", "known_errors": "Against PySCF's r²SCAN with all electrons in 11 small molecules, the gradients at In, Ga and Zn were on average 10 to 12% too small with the usual potentials, and 2 to 4% with semicore ones, which free the next s and p shells. With either they were about 4% too small at O, and 3% too large at H. In four cells of amorphous InGaZnO₄, semicore potentials raised In's by 10%, Ga's by 9% and Zn's by 4%. No value here is corrected for that. In five defects' cells with the usual potentials, a cutoff of 600 eV or four k-points moved an element's in r²SCAN by under 1% on average. No larger cell was tried, and no second code has repeated a film.", "lab_check": "Against seven measured couplings of Zn, Ga and O in crystalline oxides and hydroxides, r²SCAN's median miss was 20%, which misses our bar of 15%, LAK's 20% and HSE06's 18%. r²SCAN's were 20 to 26% too small at three Ga, 43% at the one Zn, and up to 17% too large at three O. With semicore potentials, which we tried afterwards, its median miss was 18%. We found none at In or H, or in a film.", "series": "Quadrupole couplings: added H atoms in amorphous In–Ga oxide (In:Ga = 1:1)", "cell": {"name": "cell 4, site 108", "atoms_with_no_defect": "In36 Ga36 O108", "side_Å": 13.31, "film's_density_g/cm³": 6.02}, "charge": "−1", "hydrogen_is": "a hydroxyl", "atoms_within_4_Å_of_the_defect_or_described_below,_by_their_numbers_in_this_cell,_xyz_in_Å": "H 180: 0.00 0.00 0.00; O 142: -0.50 0.30 0.80; O 173: 1.47 -0.62 -0.75; Ga 63: 1.49 0.75 1.66; Ga 65: -1.78 1.64 0.56; O 157: -0.87 1.29 -2.07; O 144: 1.17 -1.04 2.17; In 4: 0.99 0.52 -2.45; In 6: -0.73 -1.79 1.88; Ga 53: 0.77 -2.26 -1.26; O 108: -0.50 -2.78 -0.06; O 154: -0.37 -1.28 -2.62; O 118: -3.12 0.75 -0.27; In 1: -2.43 -0.07 -2.21; In 2: 2.20 2.72 0.01; O 73: -1.41 3.25 -0.21; In 27: 3.39 -1.38 0.02; O 135: 3.38 0.21 1.39; O 163: 1.92 2.33 -2.09; O 81: -2.00 2.11 2.34; O 84: 0.93 1.53 3.30; O 79: -2.96 -2.02 -1.36; O 161: 2.26 -3.17 -0.14; O 174: -2.72 -2.29 1.60", "about_this_form": ["A wider search in r²SCAN has since found a lower form at this site and charge.", "Its H is bonded as at charge +1, and metals nearby trap the two further electrons. Except in Ga-rich films with no In, such forms nearly always lie over their site's form at +1 in HSE06, even with the Fermi level at the conduction edge.", "The film doesn't go back once this defect is undone, so its changes include a lasting rearrangement."], "nuclei": [{"nucleus": "²H of atom 180", "is": "a hydroxyl's H", "neighbours_(and_how_many_O_each_metal_has)": "nearest O at 0.987 and 1.76 Å; its O has Ga at 1.87 Å (4 O), Ga at 2.22 Å (4 O), In at 2.36 Å (6 O)", "C_Q_MHz": {"r²SCAN": 0.228, "LAK": 0.227, "HSE06": 0.23}, "η": {"r²SCAN": 0.02, "LAK": 0.02, "HSE06": 0.02}}, {"nucleus": "¹⁷O of atom 142", "is": "a hydroxyl's O", "neighbours_(and_how_many_O_each_metal_has)": "Ga at 1.87 Å (4 O), Ga at 2.22 Å (4 O), In at 2.36 Å (6 O); H at 0.987 Å", "from_the_defect_Å": 0.99, "in_the_perfect_film": "Ga at 1.84 Å (4 O), Ga at 1.91 Å (5 O), In at 2.11 Å (5 O)", "moved_from_there_Å": 1.98, "in_the_perfect_film_in_r²SCAN": {"C_Q_MHz": 6.74, "η": 0.28}, "C_Q_MHz": {"r²SCAN": -4.97, "LAK": -5.23, "HSE06": -5.01}, "η": {"r²SCAN": 0.34, "LAK": 0.31, "HSE06": 0.39}}, {"nucleus": "¹¹⁵In of atom 2", "is": "a metal with a share of the trapped electrons", "neighbours": "O at 2.14, 2.16 and 2.17 Å; nearest metal Ga at 2.67 Å", "from_the_defect_Å": 3.5, "in_the_perfect_film": "O at 2.06, 2.09, 2.11, 2.25 and 2.29 Å; nearest metal Ga at 2.98 Å", "moved_from_there_Å": 0.81, "s_electrons_gained_in_r²SCAN": 0.2, "in_the_perfect_film_in_r²SCAN": {"C_Q_MHz": -245, "η": 0.55}, "C_Q_MHz": {"r²SCAN": -415, "LAK": -423, "HSE06": -440}, "η": {"r²SCAN": 0.5, "LAK": 0.48, "HSE06": 0.49}}], "other_atoms_within_4_Å": {"columns": "the atom (and its neighbours), its distance from the defect in Å, C_Q in MHz in the perfect film in r²SCAN, the same here in r²SCAN, LAK and HSE06, and η here in r²SCAN", "rows": ["O 173 (In2Ga) 1.76 3.27 2.57 2.42 2.74 0.42", "Ga 63 (4 O) 2.35 18.4 26.4 27.2 26.9 0.79", "Ga 65 (4 O, was 5 O) 2.48 -19.2 18.3 18.3 18.9 0.73", "O 157 (In3, was In3Ga) 2.59 1.62 3.74 3.34 4.01 0.38", "O 144 (In2Ga) 2.68 5.51 4.46 4.10 4.72 0.32", "In 4 (5 O) 2.69 237 247 244 261 0.40", "In 6 (6 O) 2.70 -394 -364 -362 -385 0.49", "Ga 53 (5 O) 2.70 -19.0 -14.9 -15.0 -15.4 0.78", "O 108 (InGa2) 2.82 5.36 5.42 5.05 5.63 0.15", "O 154 (In3Ga) 2.94 -2.46 -3.25 -3.10 -3.36 0.24", "O 118 (In3Ga) 3.22 4.00 -2.36 -2.20 -2.48 0.35", "In 1 (6 O, was 7 O) 3.28 -187 -166 -165 -174 0.30", "O 73 (InGa2) 3.55 3.96 4.83 4.41 5.10 0.56", "In 27 (5 O) 3.66 182 -76 -73 -80 0.84", "O 135 (InGa2) 3.66 4.19 4.13 3.83 4.30 0.15", "O 163 (In3) 3.67 4.36 5.11 4.72 5.34 0.21", "O 81 (Ga3) 3.73 5.86 5.47 5.15 5.64 0.32", "O 84 (InGa2) 3.76 6.09 6.43 6.00 6.65 0.34", "O 79 (In3Ga) 3.84 -2.48 -2.37 -2.25 -2.48 0.70", "O 161 (In3Ga) 3.90 2.12 2.18 2.03 2.32 0.83", "O 174 (In2Ga) 3.90 4.91 5.63 5.33 5.81 0.25"]}, "run_times": ["r²SCAN ground state, with core levels and field gradients, in VASP, 2 runs (180 to 181 atoms): 634 to 800 s each on 16 vCPUs (AMD EPYC).", "LAK ground state, with core levels and field gradients, in VASP (181 atoms): 643 s on 16 vCPUs (AMD EPYC).", "HSE06 ground state, with core levels and field gradients, in VASP (181 atoms): 2,223 s on 16 vCPUs (AMD EPYC)."]}